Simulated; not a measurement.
{"formula": "RbSbB2O6", "space_group": "Cc", "property": "second-order optical susceptibility", "method": {"name": "r²SCAN perturbation theory to third order, for the electrons at low frequency with the ions held", "program": "The DFT code, with our own scripts for the figures over directions", "known_error": "In our tests on 17 crystals with gaps over 1.5 eV in r²SCAN, a main entry was typically 15% from the one measured with infrared light and at worst 3 times it, in NaNO₂, and small entries were far rougher."}, "notes": ["The response has local fields but no excitons, and keeps r²SCAN's own gap, which is about 3.8 eV on its k-mesh, though a mesh can miss the band edges.", "d is half of χ⁽²⁾, in Voigt's notation with x along a, y along b and z normal to both. Symmetry, and Kleinman's at low frequency, gives the entries that aren't listed, and all change sign in the inverted crystal.", "A powder's d is Kurtz and Perry's root mean square over orientations, which ignores phase matching. The largest d is a size, without its sign.", "Miller's ratio is the powder's d over the cube of the mean linear susceptibility.", "A direction in square brackets is a lattice vector's.", "The values leave out spin–orbit coupling.", "The remaining notes are on the crystal's structure and ground state.", "The gap in r²SCAN is typically 20 to 30% too narrow, by our tests."], "caution": "The crystal's structure or ground state is in some doubt; see the notes after the results.", "values": {"powder_d_pm_per_V": 0.64, "largest_d_with_pump_and_harmonic_polarised_alike_pm_per_V": 0.98, "light_polarised_for_that_d": "along [121]", "d_pm_per_V": {"d32": -0.67, "d12": -0.61, "d33": 0.42, "d11": -0.31, "d31": 0.29, "d13": 0.03}, "refractive_indices_for_light_polarised": {"at θ = 46° from z and φ = 180° from x": 1.646, "along b": 1.714, "at θ = 44° from z and φ = 0° from x": 1.736}, "miller_ratio_pm_per_V": 0.095}, "structure": {"cell": {"a": 11.761, "b": 7.181, "c": 7.447, "beta": 125.39}, "sites": [["Rb", "4a", 0, 0.0218, 0], ["Sb", "4a", 0.0923, 0.4862, 0.8337], ["B", "4a", 0.2928, 0.1333, 0.0046], ["B", "4a", 0.3253, 0.2067, 0.5923], ["O", "4a", 0.0939, 0.4187, 0.089], ["O", "4a", 0.1935, 0.2568, 0.8624], ["O", "4a", 0.2463, 0.0513, 0.4768], ["O", "4a", 0.2699, 0.3804, 0.5375], ["O", "4a", 0.4272, 0.1828, 0.154], ["O", "4a", 0.4633, 0.1971, 0.764]], "relaxed_in": "r²SCAN", "starting_structure": "a measured one from the Crystallography Open Database"}, "ground_state": {"method": "r²SCAN", "program": "dft", "energy_above_hull_meV_per_atom": 0, "magnetic_order": "none"}, "notes_on_the_results": {"notes": ["The remaining notes are on the crystal's structure and ground state.", "Learned potentials relaxed some other structures of this formula and put them higher, and DFT didn't calculate them, so one may still be lower."]}, "run_times": {"this_property": ["r²SCAN DFPT Raman tensors and χ⁽²⁾ with their ground state (20 atoms, 3×3×3 k-mesh, further k-points of its own for the field's response): 2.0 min on 16 vCPUs (AMD EPYC)."]}}